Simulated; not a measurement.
{"material": "amorphous SiO₂/largely crystalline HfO₂ with an oxide layer of 50% Nd and 50% Sc, at 3.6×10¹⁴ cations/cm²", "family": "thinner and thicker dipole layers between amorphous silica and largely crystalline hafnia", "design": {"dopant": "Sc", "codopant": "Nd", "share": 50, "cations": 4}, "added_cations_1e14_per_cm2": {"Nd": 1.81, "Sc": 1.81}, "method": "Learned potentials made this structure. NEP89 quenched the two films, and PET-MAD relaxed them, and then, with every mass set to 25 u, melted the middle of the stack at 5000 K, held it at 3200 K for 4.5 ps, cooled it to 1400 K in 9 ps and then to 100 K, and relaxed it. r²SCAN in our DFT code at 500 eV (PAW, Γ point, dipole correction) then relaxed it for up to 12 steps, towards 0.12 eV/Å. Atoms tagged 0 stayed where the potentials put them, and those tagged 2 moved as one body. The undoped stacks' and crystalline oxides' values were calculated beforehand in our DFT code, with the same PAW files. A threshold shift is the vacuum step of a blank, which is the same stack with a layer of HfO₂, less this stack's. The learned potential is poor for open 4f shells, so it melted La in place of Nd, and only the DFT relaxation tells the two apart. There Nd is trivalent, with its 4f electrons held in the core, so their levels are left out of the gap. The blank's layer has as many cations as this one. What HSE06 adds to the blank is taken from a blank with eight. No cell was tested for whether bonds still join the silica to the hafnia.", "check_against_measurements": "At this dose the method failed its check. With La, Al and Y, mean shifts from the blank were 0.165 V off, where predicting no shift gives 0.166, though the three came out in the measured order. From the stack with no layer, which wasn't the check's zero, they were 0.05 V off. The measured values were interpolated or scaled from other doses, and the other elements and quantities are unchecked at this one. No measured shift was compared for Nd. Measured with Sc alone, in other stacks: −0.05 V for a whole film of its oxide, with fixed charge taken out (Adachi et al., ECS Transactions 11(4), 157, 2007).", "limits": "There is no silicon channel, gate metal or fixed charge, and the layer was put at the interface by hand. The potentials have no explicit long-range electrostatics. PET-MAD's energies favour large dipoles more than r²SCAN's do, so it probably exaggerates differences between layers. The slab's free faces can set its gap. The melt's height is fixed by an assumed volume for each oxide, which the added thickness mostly repeats.", "note": "This is one small glass. Its step scatters from glass to glass by 0.6 to 1.2 V, depending on the layer, so only the mean of many is a prediction. A state's shares are as our DFT code divides it among the atoms, and another division would give other shares.", "caution": "Some of these results are doubtful; see the notes after them.", "zero_of_the_shifts": "The blank only adds HfO₂ to HfO₂, which should shift nothing, yet its vacuum step lies 0.21 ± 0.05 V from that of the stack with no layer, for an unknown cause. So the zero of these shifts is unsure by about that much, and those from the blank were mostly more negative than the measured ones.", "threshold_shift_of_all_cells_V": {"mean": -0.239, "standard_error": 0.07, "cells": 127, "mean_from_the_stack_with_no_layer": -0.028}, "r2SCAN": {"vacuum_step_hafnia_less_silica_eV": -1.129, "slab_gap_eV": 4.133, "highest_filled_state_shares": {"Si": 0.0, "O": 0.95, "Hf": 0.04, "Sc": 0.0, "Nd": 0.0}, "lowest_empty_state_shares": {"Si": 0.01, "O": 0.37, "Hf": 0.29, "Sc": 0.33, "Nd": 0.01}, "threshold_shift_V": -0.192, "largest_force_left_eV_per_angstrom": 0.077, "dopants": {"Nd": {"effective_coordination_number": 5.55, "oxygen_bond_angstrom": 2.402, "share_of_its_oxygens_on_Si": 0.7, "share_of_its_oxygens_on_Hf": 0.5}, "Sc": {"effective_coordination_number": 4.84, "oxygen_bond_angstrom": 2.054, "share_of_its_oxygens_on_Si": 0.22, "share_of_its_oxygens_on_Hf": 0.89}}, "Si_O_Si_bridges": 40, "oxygens_on_one_Si": 16, "O_O_bonds": 0}, "structure_from_the_learned_potentials": {"cell_angstrom": [10.5, 10.5, 28.0], "elements": "Si Si O O O O Si Si O Si Si Si O O Si O O O O O Si Si Si O Si Si O O Si Si O Si O O O O O Si Si O O O O O O O O O O O Si O Si O O O Si O O O Si O O O O O O O O Si Si O O O O O Hf Hf Hf O O O Hf O O O O O Hf O Hf O Hf O O O O Hf O O Hf O Hf Hf Hf O O Hf Hf O Hf O O O O O Hf O O O O O Hf Hf Hf O Hf O Hf O O O O O O Hf O O O O O Hf O Hf O O O Sc Nd O Nd O Sc O", "tags": "1110111010001000001010101001111100010000111001100100101001011110011001011121111112121222212121211222122211121122221211122121211222111122222211211111111111", "positions_angstrom": [[3.36, 1.808, 14.354], [8.206, 0.949, 9.26], [2.075, 5.729, 9.675], [2.651, 1.291, 7.294], [3.282, 0.71, 13.215], [0.131, 9.716, 12.284], [5.731, 9.822, 16.002], [8.625, 1.405, 6.184], [8.636, 7.225, 12.527], [2.862, 2.906, 7.224], [1.826, 6.92, 8.577], [10.411, 3.842, 6.135], [6.086, 6.699, 11.705], [6.499, 3.457, 7.458], [7.624, 4.631, 7.502], [4.256, 3.054, 6.303], [7.015, 5.874, 6.678], [8.949, 10.359, 5.762], [6.606, 9.06, 12.423], [7.37, 8.236, 5.636], [0.227, 0.327, 11.132], [3.783, 0.12, 7.331], [3.039, 4.473, 10.052], [3.461, 9.398, 6.3], [7.33, 7.778, 11.79], [7.291, 8.768, 8.842], [8.755, 1.414, 7.828], [4.813, 9.629, 14.655], [9.938, 3.187, 12.128], [7.976, 3.794, 10.19], [9.511, 3.785, 10.684], [5.7, 5.177, 11.721], [2.096, 7.242, 5.431], [6.136, 8.044, 7.952], [7.091, 1.838, 5.698], [2.972, 5.09, 13.502], [9.135, 4.276, 7.047], [0.604, 6.722, 5.918], [6.324, 7.329, 6.489], [3.176, 3.6, 8.683], [2.52, 7.94, 17.427], [1.6, 0.207, 10.271], [7.538, 2.279, 9.874], [7.843, 4.937, 9.066], [9.776, 2.42, 5.553], [7.649, 8.04, 10.206], [1.725, 8.284, 9.467], [1.421, 3.504, 6.718], [3.222, 7.095, 7.754], [8.113, 7.162, 16.138], [3.409, 7.758, 6.276], [8.639, 8.682, 7.883], [8.578, 8.704, 16.083], [4.869, 7.239, 5.767], [2.054, 2.76, 13.932], [10.0, 7.893, 5.653], [8.78, 8.806, 6.235], [3.657, 9.252, 11.24], [7.026, 10.352, 9.09], [6.923, 4.149, 11.367], [2.011, 3.995, 12.855], [7.309, 2.204, 15.149], [2.388, 3.648, 11.3], [5.224, 0.85, 7.107], [3.758, 9.966, 8.792], [0.408, 4.34, 12.807], [4.49, 4.916, 10.673], [0.204, 5.249, 5.298], [0.657, 6.54, 7.536], [2.701, 9.532, 9.971], [5.748, 2.313, 6.586], [9.425, 0.409, 10.166], [5.678, 4.649, 13.289], [6.044, 2.578, 18.925], [7.808, 2.526, 22.697], [3.692, 6.025, 18.539], [4.785, 4.329, 18.482], [7.152, 2.396, 17.077], [2.112, 5.879, 17.193], [5.585, 0.761, 16.804], [5.928, 1.25, 12.4], [2.558, 6.03, 22.69], [3.154, 8.217, 15.543], [10.25, 2.528, 22.64], [2.839, 1.306, 15.803], [7.81, 6.024, 22.692], [2.552, 9.529, 22.694], [10.204, 7.781, 20.683], [8.955, 7.778, 22.269], [9.685, 9.021, 14.941], [6.368, 9.525, 21.169], [0.645, 2.475, 18.964], [8.956, 0.775, 22.272], [0.962, 6.024, 18.936], [7.481, 4.272, 20.88], [5.885, 9.533, 19.112], [9.276, 9.146, 17.516], [3.702, 0.777, 22.27], [4.954, 0.776, 20.685], [7.483, 0.773, 20.883], [1.932, 2.535, 17.219], [4.955, 7.775, 20.683], [3.702, 7.778, 22.267], [3.704, 4.278, 22.271], [10.118, 0.559, 18.441], [3.248, 4.222, 16.586], [4.332, 6.646, 15.324], [1.118, 6.03, 21.163], [4.722, 0.748, 18.682], [6.21, 5.808, 18.986], [6.368, 6.024, 21.168], [7.482, 7.777, 20.881], [4.954, 4.276, 20.686], [10.206, 0.777, 20.684], [0.709, 9.503, 19.132], [10.251, 6.03, 22.637], [4.409, 4.773, 14.944], [4.694, 2.692, 14.465], [3.332, 9.912, 18.834], [2.232, 7.781, 20.875], [2.233, 0.78, 20.878], [4.96, 8.66, 16.86], [6.367, 2.523, 21.17], [6.689, 2.715, 13.384], [1.116, 9.53, 21.164], [1.581, 6.703, 15.465], [4.244, 8.181, 18.71], [10.246, 9.53, 22.639], [1.119, 2.529, 21.166], [2.557, 2.529, 22.695], [8.429, 3.942, 17.466], [8.996, 6.179, 18.593], [8.34, 1.215, 18.044], [7.292, 9.641, 15.762], [4.993, 9.525, 22.637], [8.955, 4.274, 22.267], [4.999, 2.525, 22.643], [5.001, 6.029, 22.643], [7.804, 9.526, 22.702], [2.233, 4.279, 20.88], [3.481, 2.479, 18.505], [10.006, 4.427, 18.595], [10.205, 4.275, 20.681], [4.906, 10.075, 12.591], [5.875, 4.347, 16.703], [8.662, 2.86, 13.007], [0.503, 1.115, 16.755], [7.439, 5.783, 17.397], [0.624, 0.389, 14.365], [1.896, 9.056, 14.297], [0.156, 7.492, 13.489], [0.269, 1.771, 11.979], [10.28, 7.791, 18.662], [0.777, 4.246, 17.044]]}, "structure_after_r2SCAN": {"cell_angstrom": [10.5, 10.5, 28.0], "elements": "Si Si O O O O Si Si O Si Si Si O O Si O O O O O Si Si Si O Si Si O O Si Si O Si O O O O O Si Si O O O O O O O O O O O Si O Si O O O Si O O O Si O O O O O O O O Si Si O O O O O Hf Hf Hf O O O Hf O O O O O Hf O Hf O Hf O O O O Hf O O Hf O Hf Hf Hf O O Hf Hf O Hf O O O O O Hf O O O O O Hf Hf Hf O Hf O Hf O O O O O O Hf O O O O O Hf O Hf O O O Sc Nd O Nd O Sc O", "tags": "1110111010001000001010101001111100010000111001100100101001011110011001011121111112121222212121211222122211121122221211122121211222111122222211211111111111", "positions_angstrom": [[3.125, 1.888, 14.347], [8.15, 0.989, 9.25], [2.035, 5.731, 9.668], [2.651, 1.291, 7.294], [3.044, 0.813, 13.183], [0.019, 9.701, 12.226], [5.419, 9.871, 15.943], [8.625, 1.405, 6.184], [8.395, 7.275, 12.613], [2.862, 2.906, 7.224], [1.826, 6.92, 8.577], [10.411, 3.842, 6.135], [5.934, 6.725, 11.638], [6.499, 3.457, 7.458], [7.624, 4.631, 7.502], [4.256, 3.054, 6.303], [7.015, 5.874, 6.678], [8.949, 10.359, 5.762], [6.375, 9.113, 12.37], [7.37, 8.236, 5.636], [0.16, 0.344, 11.119], [3.783, 0.12, 7.331], [2.958, 4.449, 10.047], [3.461, 9.398, 6.3], [7.147, 7.827, 11.792], [7.291, 8.768, 8.842], [8.755, 1.414, 7.828], [4.506, 9.707, 14.594], [9.78, 3.141, 12.149], [7.864, 3.787, 10.188], [9.39, 3.686, 10.682], [5.583, 5.2, 11.718], [2.096, 7.242, 5.431], [6.136, 8.044, 7.952], [7.091, 1.838, 5.698], [2.77, 5.179, 13.316], [9.135, 4.276, 7.047], [0.604, 6.722, 5.918], [6.324, 7.329, 6.489], [3.176, 3.6, 8.683], [2.225, 8.01, 17.174], [1.519, 0.234, 10.23], [7.394, 2.293, 9.824], [7.843, 4.937, 9.066], [9.776, 2.42, 5.553], [7.595, 8.063, 10.231], [1.69, 8.308, 9.416], [1.421, 3.504, 6.718], [3.222, 7.095, 7.754], [7.97, 7.305, 16.209], [3.409, 7.758, 6.276], [8.639, 8.682, 7.883], [8.278, 8.871, 15.954], [4.869, 7.239, 5.767], [1.85, 2.884, 13.932], [10.0, 7.893, 5.653], [8.78, 8.806, 6.235], [3.52, 9.284, 11.242], [7.026, 10.352, 9.09], [6.835, 4.191, 11.375], [1.81, 4.041, 12.766], [7.029, 2.259, 15.146], [2.216, 3.62, 11.239], [5.224, 0.85, 7.107], [3.758, 9.966, 8.792], [0.208, 4.358, 12.756], [4.394, 4.863, 10.684], [0.204, 5.249, 5.298], [0.657, 6.54, 7.536], [2.635, 9.564, 9.931], [5.748, 2.313, 6.586], [9.361, 0.494, 10.177], [5.5, 4.678, 13.276], [5.485, 2.71, 18.832], [7.185, 2.661, 22.589], [3.07, 6.102, 18.512], [4.232, 4.453, 18.373], [6.683, 2.56, 17.028], [1.599, 6.019, 17.086], [5.234, 0.793, 16.745], [5.721, 1.345, 12.368], [1.935, 6.166, 22.583], [2.98, 8.182, 15.343], [9.627, 2.664, 22.532], [2.501, 1.392, 15.764], [7.187, 6.16, 22.584], [1.928, 9.665, 22.587], [9.58, 7.917, 20.576], [8.331, 7.913, 22.162], [9.467, 9.161, 14.894], [5.744, 9.661, 21.062], [0.138, 2.636, 18.84], [8.332, 0.91, 22.164], [0.323, 6.241, 18.747], [6.858, 4.408, 20.773], [5.361, 9.669, 19.018], [8.767, 9.441, 17.414], [3.079, 0.912, 22.162], [4.331, 0.911, 20.578], [6.86, 0.909, 20.776], [1.446, 2.688, 17.08], [4.331, 7.91, 20.575], [3.079, 7.914, 22.159], [3.081, 4.413, 22.164], [9.658, 0.709, 18.318], [2.813, 4.4, 16.502], [4.296, 6.737, 15.015], [0.495, 6.166, 21.056], [4.19, 0.862, 18.556], [5.587, 6.009, 18.858], [5.745, 6.16, 21.061], [6.859, 7.912, 20.774], [4.331, 4.412, 20.579], [9.582, 0.912, 20.576], [0.134, 9.58, 19.028], [9.628, 6.165, 22.529], [4.079, 4.853, 14.856], [4.46, 2.763, 14.474], [2.838, 9.99, 18.639], [1.609, 7.917, 20.768], [1.61, 0.916, 20.771], [4.702, 8.651, 16.769], [5.744, 2.658, 21.062], [6.507, 2.778, 13.37], [0.492, 9.666, 21.057], [1.4, 6.687, 15.216], [3.788, 8.267, 18.572], [9.623, 9.666, 22.532], [0.496, 2.665, 21.059], [1.934, 2.665, 22.588], [7.932, 4.146, 17.324], [8.335, 6.239, 18.696], [7.905, 1.488, 18.062], [6.946, 9.689, 15.536], [4.37, 9.661, 22.53], [8.332, 4.41, 22.16], [4.376, 2.661, 22.536], [4.377, 6.165, 22.535], [7.18, 9.662, 22.595], [1.61, 4.414, 20.773], [2.948, 2.6, 18.394], [9.484, 4.559, 18.481], [9.582, 4.411, 20.574], [4.713, 10.174, 12.574], [5.417, 4.457, 16.642], [8.505, 2.808, 13.026], [0.075, 1.247, 16.606], [6.921, 5.955, 17.326], [0.492, 0.444, 14.317], [1.699, 9.108, 14.211], [-0.058, 7.638, 13.452], [0.171, 1.749, 12.049], [9.507, 7.912, 18.58], [0.283, 4.388, 16.922]]}, "notes_on_the_results": {"known_limit": "Where our DFT code holds a lanthanide's 4f shell in the core, it uses pslibrary's PAW files with an added f projector. That projector was set by agreement with VASP, so a repeat in VASP isn't wholly independent. "}, "run_times": ["melt and quench of 2 cells with the learned potential PET-MAD, 64 runs (154 atoms): 2,997 to 4,966 s each on 4 vCPUs (AMD EPYC, Intel Xeon).", "r²SCAN relaxation in our DFT code, 128 runs (154 atoms): 98 to 805 s each on 16 vCPUs (AMD EPYC, Intel Xeon).", "HSE06 single point in our DFT code, 4 runs (154 atoms): 372 to 585 s each on 16 vCPUs (AMD EPYC)."]}